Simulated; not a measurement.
{"formula": "GaAlCl4", "space_group": "Pnna", "property": "band gap", "method": {"name": "HSE06, without phonons or spin–orbit coupling, but for the values that name the coupling", "program": "dft", "known_error": "In our tests on ten ionic halides to which it gave 4 to 6 eV, HSE06 was 1.1 to 2.6 eV narrower than the measured band gap."}, "notes": ["HSE06's band edges were sought on its k-mesh, at points where the ground state's bands lie at or near their edges, and where its own levels pointed to a narrower gap. So a place that symmetry doesn't fix is usually taken from those bands, and is only rough.", "Coordinates of k are in the reciprocal axes of the conventional cell."], "structure": {"cell": {"a": 7.114, "b": 9.401, "c": 9.388}, "sites": [["Ga", "4d", 0.1673, 0.25, 0.25], ["Al", "4c", 0.25, 0, 0.6826], ["Cl", "8e", 0.0093, 0.0443, 0.8138], ["Cl", "8e", 0.1685, 0.6786, 0.9466]], "relaxed_in": "r²SCAN+rVV10", "starting_structure": "a calculated one from the Materials Project"}, "values": {"band_gap_eV": 5.25, "gap_type": "indirect", "valence_top_at": "near k = (0, 0.41, 0)", "conduction_bottom_at": "near k = (0.5, 0.11, 0.5)", "least_direct_gap_eV": 5.41, "least_direct_gap_at": "Γ", "band_gap_with_spin_orbit_eV": 5.24}, "ground_state": {"method": "r²SCAN+rVV10", "program": "dft", "energy_above_hull_meV_per_atom": 30, "band_gap_eV": 4.64, "magnetic_order": "none"}, "notes_on_the_results": {"notes": ["The gap with spin–orbit coupling is HSE06's, less the 0.01 eV that the coupling takes from the gap in r²SCAN on this structure.", "The remaining notes are on the crystal's structure and ground state.", "The crystal's relaxation began in space group P2_1/c with 24 atoms in the primitive cell, and ended within 0.03 Å of the higher symmetry of space group Pnna."]}, "run_times": {"this_property": ["HSE06 single point with band energies (24 atoms, 12 k-points, bands at 9 k-points): 48 s on 16 vCPUs (AMD EPYC).", "r²SCAN single point (24 atoms, 16 k-points): 15 s on 4 vCPUs (AMD EPYC).", "r²SCAN single point (24 atoms, 72 k-points): 12 s on 16 vCPUs (AMD EPYC).", "r²SCAN single point with band energies, 3 runs (24 atoms, 16 k-points): from 18 s (bands at 51 k-points) to 21 s (bands at 59 k-points) on 16 vCPUs (AMD EPYC), summing to 58 s.", "r²SCAN+SOC single point with band energies (24 atoms, 16 k-points, with a search for the band edges over many further k-points): 27 s on 16 vCPUs (AMD EPYC).", "Together these used 40 vCPU-minutes.", "Of these, the runs added for a study of the band edges with spin–orbit coupling (methods run: r²SCAN, r²SCAN+SOC) used 27 vCPU-minutes.", "A calculation may also rest on runs that weren't added for it."]}}